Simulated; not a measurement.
{"material": "amorphous SiO₂/largely crystalline HfO₂ with an oxide layer of 50% Ac and 50% P", "family": "dipole layers between amorphous silica and largely crystalline hafnia", "design": {"dopant": "P", "codopant": "Ac", "share": 50}, "added_cations_1e14_per_cm2": {"Ac": 3.63, "P": 3.63}, "method": "Learned potentials made this structure. NEP89 quenched the two films, and PET-MAD relaxed them, and then, with every mass set to 25 u, melted the middle of the stack at 5000 K, held it at 3200 K for 4.5 ps, cooled it to 1400 K in 9 ps and then to 100 K, and relaxed it. r²SCAN at 500 eV (PAW, Γ point, dipole correction) then relaxed it for up to 12 steps, towards 0.12 eV/Å. Atoms tagged 0 stayed where the potentials put them, and those tagged 2 moved as one body. The undoped stacks' and crystalline oxides' values were calculated beforehand in the DFT code, with the same PAW files. A threshold shift is the vacuum step of a blank, which is the same stack with a layer of HfO₂, less this stack's. In trials with P alone, no chain of bonds joined the silica to the hafnia in 3 of 16 cells. The shift of such a cell is that of two separate faces with the oxide between them, and not of a bonded gate stack.", "check_against_measurements": "This method missed its check: for six elements, differences between mean shifts were 0.32 V off, where 0.25 was allowed and predicting no change gives 0.44. That supports a large change's direction, and not its size. The other quantities are unchecked. No measured shift was compared for Ac. No measured shift was compared for P.", "limits": "There is no silicon channel, gate metal or fixed charge, and the layer was put at the interface by hand. The potentials have no explicit long-range electrostatics. PET-MAD's energies favour large dipoles more than r²SCAN's do, so it probably exaggerates differences between layers. The slab's free faces can set its gap. The melt's height is fixed by an assumed volume for each oxide, which the added thickness mostly repeats.", "note": "This is one small glass. Its step scatters from glass to glass by 0.6 to 1.2 V, depending on the layer, so only the mean of many is a prediction. A state's shares are as the DFT code divides it among the atoms, and another division would give other shares.", "zero_of_the_shifts": "The blank only adds HfO₂ to HfO₂, which should shift nothing, yet its vacuum step lies 0.26 ± 0.05 V from that of the stack with no layer, for an unknown cause. So the zero of these shifts is unsure by about that much, and those from the blank were mostly more negative than the measured ones.", "threshold_shift_of_all_cells_V": {"mean": -0.328, "standard_error": 0.091, "cells": 127, "mean_from_the_stack_with_no_layer": -0.067}, "r2SCAN": {"vacuum_step_hafnia_less_silica_eV": 1.439, "slab_gap_eV": 1.332, "highest_filled_state_shares": {"Si": 0.0, "O": 0.94, "Hf": 0.04, "Ac": 0.01, "P": 0.0}, "lowest_empty_state_shares": {"Si": 0.49, "O": 0.5, "Hf": 0.0, "Ac": 0.0, "P": 0.0}, "threshold_shift_V": -2.919, "largest_force_left_eV_per_angstrom": 0.288, "dopants": {"Ac": {"effective_coordination_number": 7.01, "oxygen_bond_angstrom": 2.592, "share_of_its_oxygens_on_Si": 0.12, "share_of_its_oxygens_on_Hf": 0.58}, "P": {"effective_coordination_number": 3.93, "oxygen_bond_angstrom": 1.537, "share_of_its_oxygens_on_Si": 0.12, "share_of_its_oxygens_on_Hf": 0.44}}, "Si_O_Si_bridges": 45, "oxygens_on_one_Si": 5, "O_O_bonds": 0}, "structure_from_the_learned_potentials": {"cell_angstrom": [10.5, 10.5, 30.0], "elements": "Si O Si O O O O O O Si O O Si O O O Si O O O Si O O O Si O O O O O Si O Si Si Si Si Si Si O O O O O Si Si O O O Si O O Si O Si Si O O Si O Si O O O O Si O O O O O Si O O Hf O O O O O O O O Hf Hf O Hf O O Hf O O O O O O O O O Hf Hf Hf Hf Hf Hf Hf O Hf O O O O O Hf Hf Hf Hf O O O Hf O O O Hf O O O Hf O O O O O Hf Hf O O O O Hf O Hf O O O O Ac P O Ac O Ac O O P O O O O O Ac O O O O O P P", "tags": "001010011000010001111111000001010000111000110110110101100110010001101110211221221112112121212112221212111221111211212211222211222212122112121221111111111111111111111111", "positions_angstrom": [[4.132, 8.754, 5.859], [2.688, 8.373, 5.157], [10.307, 8.867, 12.642], [7.721, 10.191, 6.22], [9.943, 7.513, 11.799], [3.812, 10.216, 6.467], [1.936, 1.716, 5.978], [1.046, 9.649, 11.953], [6.831, 0.843, 12.984], [5.612, 3.394, 6.571], [0.353, 2.418, 8.067], [10.269, 0.332, 6.573], [8.254, 7.881, 8.394], [9.308, 2.801, 10.258], [8.756, 3.938, 7.83], [3.432, 5.638, 8.277], [9.342, 2.672, 8.661], [4.877, 6.895, 12.398], [1.448, 3.144, 16.111], [4.268, 2.791, 10.205], [7.243, 9.837, 12.673], [6.833, 3.541, 10.527], [10.106, 8.041, 16.431], [2.749, 6.836, 10.472], [0.407, 1.832, 6.529], [3.043, 1.366, 8.247], [9.001, 9.326, 8.377], [4.945, 4.82, 6.148], [0.233, 7.231, 5.479], [7.997, 1.826, 15.005], [9.237, 6.753, 5.917], [4.891, 8.003, 9.973], [8.638, 3.799, 6.203], [2.546, 6.866, 8.902], [3.883, 5.871, 6.722], [1.753, 7.31, 6.005], [4.478, 6.688, 10.856], [5.014, 9.479, 10.721], [3.79, 9.53, 11.802], [9.83, 2.774, 5.702], [2.514, 5.866, 5.827], [5.71, 3.415, 8.175], [2.457, 0.99, 10.762], [2.456, 0.005, 12.076], [7.04, 8.724, 6.001], [2.155, 8.056, 15.901], [8.873, 9.667, 12.703], [8.46, 1.379, 8.183], [5.459, 3.789, 9.752], [4.797, 0.214, 9.71], [4.424, 7.41, 6.747], [8.603, 6.711, 11.326], [5.634, 8.903, 5.197], [6.19, 7.205, 13.401], [8.298, 3.658, 11.205], [9.16, 6.843, 7.54], [8.917, 5.226, 5.489], [3.634, 1.366, 9.736], [8.075, 7.318, 9.899], [3.354, 1.25, 6.678], [6.888, 8.104, 7.523], [8.932, 5.147, 11.144], [7.098, 3.296, 5.906], [4.581, 2.198, 6.167], [8.854, 0.055, 7.333], [4.35, 3.998, 16.729], [6.549, 9.515, 11.231], [1.863, 7.658, 7.624], [7.479, 6.755, 12.492], [6.484, 8.799, 13.673], [7.13, 2.28, 13.681], [8.114, 7.74, 5.254], [9.176, 1.559, 24.788], [6.844, 1.5, 19.462], [8.069, 5.134, 21.193], [6.366, 1.557, 24.839], [9.176, 5.061, 24.786], [8.201, 10.396, 19.139], [1.436, 3.308, 23.027], [3.932, 8.558, 24.79], [2.826, 8.51, 21.219], [1.917, 5.338, 17.273], [9.454, 6.778, 20.737], [10.471, 10.306, 24.415], [7.908, 3.34, 19.369], [4.098, 3.221, 20.806], [3.927, 1.564, 24.784], [0.262, 3.616, 18.974], [7.804, 1.558, 23.316], [5.38, 1.612, 20.906], [3.968, 6.807, 22.83], [5.345, 3.039, 18.863], [9.182, 8.56, 24.789], [5.546, 7.008, 19.051], [0.359, 6.834, 19.167], [3.924, 5.061, 24.79], [6.366, 5.057, 24.84], [3.961, 3.315, 22.83], [6.832, 5.124, 19.385], [5.221, 6.808, 24.415], [9.207, 9.743, 17.35], [2.555, 5.059, 23.314], [9.505, 3.316, 20.644], [6.788, 8.602, 19.399], [4.258, 6.859, 20.704], [6.687, 3.308, 23.026], [10.473, 6.808, 24.411], [5.315, 8.594, 20.956], [0.026, 1.498, 20.458], [8.073, 1.473, 21.171], [2.876, 1.615, 21.165], [9.213, 3.307, 22.832], [1.48, 5.161, 19.409], [1.588, 8.489, 19.61], [7.803, 5.058, 23.315], [4.148, 10.344, 20.661], [9.216, 10.307, 22.831], [1.117, 5.059, 24.837], [8.177, 6.658, 19.135], [9.508, 10.315, 20.744], [1.116, 1.557, 24.843], [6.373, 8.56, 24.841], [6.69, 10.307, 23.023], [5.216, 3.308, 24.413], [6.487, 5.33, 17.428], [8.58, 3.66, 16.583], [6.692, 6.81, 23.029], [5.224, 10.306, 24.414], [1.44, 10.309, 23.027], [3.966, 10.305, 22.832], [8.053, 8.544, 21.056], [9.216, 6.81, 22.829], [2.734, 10.135, 19.209], [2.559, 8.559, 23.315], [2.552, 1.559, 23.316], [0.139, 8.588, 21.051], [2.77, 4.983, 21.088], [1.442, 6.81, 23.021], [0.094, 5.07, 20.983], [10.467, 3.307, 24.416], [3.038, 3.458, 18.885], [7.808, 8.558, 23.317], [1.123, 8.557, 24.838], [2.921, 6.894, 19.165], [6.982, 1.733, 17.294], [5.645, 10.303, 19.162], [3.529, 2.603, 14.679], [1.44, 4.698, 15.928], [5.289, 5.003, 20.7], [4.346, 6.411, 16.696], [9.368, 1.287, 16.978], [8.436, 6.096, 16.435], [2.62, 0.818, 13.418], [5.759, 2.991, 14.004], [0.819, 8.667, 15.637], [6.051, 6.518, 14.825], [3.764, 1.691, 17.249], [8.169, 3.103, 12.708], [7.602, 8.583, 17.388], [0.108, 5.272, 15.516], [1.244, 1.525, 18.181], [0.631, 10.139, 16.051], [2.596, 4.964, 14.91], [5.032, 5.31, 10.242], [0.084, 9.745, 18.783], [0.343, 8.468, 14.131], [8.197, 2.222, 16.515], [4.17, 3.017, 17.856]]}, "structure_after_r2SCAN": {"cell_angstrom": [10.5, 10.5, 30.0], "elements": "Si O Si O O O O O O Si O O Si O O O Si O O O Si O O O Si O O O O O Si O Si Si Si Si Si Si O O O O O Si Si O O O Si O O Si O Si Si O O Si O Si O O O O Si O O O O O Si O O Hf O O O O O O O O Hf Hf O Hf O O Hf O O O O O O O O O Hf Hf Hf Hf Hf Hf Hf O Hf O O O O O Hf Hf Hf Hf O O O Hf O O O Hf O O O Hf O O O O O Hf Hf O O O O Hf O Hf O O O O Ac P O Ac O Ac O O P O O O O O Ac O O O O O P P", "tags": "001010011000010001111111000001010000111000110110110101100110010001101110211221221112112121212112221212111221111211212211222211222212122112121221111111111111111111111111", "positions_angstrom": [[4.132, 8.754, 5.859], [2.688, 8.373, 5.157], [9.973, 8.786, 12.393], [7.721, 10.191, 6.22], [9.736, 7.34, 11.697], [3.812, 10.216, 6.467], [1.936, 1.716, 5.978], [0.637, 9.597, 11.608], [6.503, 0.704, 12.298], [5.612, 3.394, 6.571], [0.353, 2.418, 8.067], [10.269, 0.332, 6.573], [8.254, 7.881, 8.394], [9.3, 2.758, 10.253], [8.756, 3.938, 7.83], [3.432, 5.638, 8.277], [9.342, 2.672, 8.661], [4.537, 6.85, 12.236], [0.932, 2.987, 15.719], [4.27, 2.571, 10.215], [6.868, 9.649, 12.298], [6.788, 3.38, 10.454], [9.525, 7.94, 16.034], [2.36, 6.324, 10.429], [0.407, 1.832, 6.529], [3.043, 1.366, 8.247], [9.001, 9.326, 8.377], [4.945, 4.82, 6.148], [0.233, 7.231, 5.479], [7.268, 1.295, 14.667], [9.237, 6.753, 5.917], [4.116, 7.706, 9.709], [8.638, 3.799, 6.203], [2.546, 6.866, 8.902], [3.883, 5.871, 6.722], [1.753, 7.31, 6.005], [4.025, 6.349, 10.833], [4.531, 9.167, 10.564], [3.321, 9.272, 11.619], [9.83, 2.774, 5.702], [2.514, 5.866, 5.827], [5.71, 3.415, 8.175], [2.259, 0.928, 10.696], [2.066, -0.155, 11.928], [7.04, 8.724, 6.001], [1.608, 7.971, 15.769], [8.488, 9.481, 12.301], [8.46, 1.379, 8.183], [5.392, 3.633, 9.766], [4.494, -0.063, 9.609], [4.424, 7.41, 6.747], [8.381, 6.576, 11.274], [5.634, 8.903, 5.197], [5.879, 7.14, 13.24], [8.202, 3.505, 11.213], [9.16, 6.843, 7.54], [8.917, 5.226, 5.489], [3.51, 1.23, 9.754], [7.957, 7.221, 9.82], [3.354, 1.25, 6.678], [6.888, 8.104, 7.523], [8.732, 5.023, 11.156], [7.098, 3.296, 5.906], [4.581, 2.198, 6.167], [8.854, 0.055, 7.333], [3.78, 3.868, 16.43], [6.079, 9.022, 10.969], [1.863, 7.658, 7.624], [7.165, 6.669, 12.327], [6.15, 8.752, 13.441], [6.708, 2.012, 13.297], [8.114, 7.74, 5.254], [8.582, 1.368, 24.449], [6.242, 1.313, 19.14], [7.486, 4.929, 20.858], [5.773, 1.366, 24.499], [8.583, 4.87, 24.446], [7.59, 10.209, 18.812], [0.843, 3.117, 22.687], [3.338, 8.367, 24.45], [2.229, 8.311, 20.874], [1.33, 5.174, 16.927], [8.865, 6.594, 20.404], [9.877, 10.115, 24.075], [7.324, 3.142, 19.01], [3.494, 3.031, 20.476], [3.333, 1.373, 24.445], [-0.35, 3.443, 18.622], [7.21, 1.368, 22.976], [4.789, 1.427, 20.578], [3.374, 6.616, 22.49], [4.745, 2.853, 18.544], [8.589, 8.369, 24.449], [4.944, 6.819, 18.741], [-0.242, 6.652, 18.828], [3.33, 4.87, 24.45], [5.772, 4.866, 24.5], [3.368, 3.124, 22.49], [6.234, 4.929, 19.086], [4.627, 6.617, 24.076], [8.579, 9.578, 17.045], [1.962, 4.868, 22.974], [8.908, 3.129, 20.303], [6.2, 8.408, 19.088], [3.653, 6.669, 20.382], [6.093, 3.118, 22.686], [9.88, 6.617, 24.071], [4.726, 8.404, 20.632], [-0.571, 1.314, 20.124], [7.477, 1.287, 20.831], [2.279, 1.423, 20.81], [8.619, 3.116, 22.492], [0.869, 4.976, 19.066], [0.984, 8.301, 19.277], [7.21, 4.868, 22.975], [3.561, 10.153, 20.326], [8.622, 10.116, 22.492], [0.523, 4.868, 24.497], [7.569, 6.484, 18.827], [8.919, 10.131, 20.414], [0.523, 1.366, 24.503], [5.779, 8.369, 24.501], [6.096, 10.116, 22.683], [4.622, 3.118, 24.073], [5.905, 5.116, 17.155], [7.819, 3.382, 15.931], [6.098, 6.619, 22.689], [4.63, 10.116, 24.074], [0.846, 10.118, 22.687], [3.373, 10.114, 22.492], [7.466, 8.366, 20.729], [8.623, 6.619, 22.489], [2.154, 9.919, 18.859], [1.965, 8.368, 22.976], [1.959, 1.368, 22.976], [-0.446, 8.4, 20.729], [2.167, 4.8, 20.746], [0.849, 6.619, 22.681], [-0.495, 4.886, 20.643], [9.873, 3.116, 24.076], [2.438, 3.281, 18.54], [7.215, 8.368, 22.977], [0.53, 8.366, 24.498], [2.331, 6.703, 18.812], [6.326, 1.513, 16.96], [5.046, 10.109, 18.834], [3.092, 2.5, 14.402], [0.898, 4.539, 15.562], [4.681, 4.813, 20.385], [3.714, 6.328, 16.52], [8.717, 1.109, 16.639], [7.869, 5.882, 16.162], [2.206, 0.541, 13.314], [5.342, 2.778, 13.45], [0.303, 8.603, 15.424], [5.692, 6.44, 14.626], [3.204, 1.543, 16.894], [7.988, 2.865, 12.654], [7.006, 8.403, 17.067], [-0.434, 5.096, 15.131], [0.681, 1.332, 17.85], [0.101, 10.056, 15.85], [2.072, 4.844, 14.571], [4.868, 5.097, 10.298], [-0.534, 9.553, 18.469], [0.039, 8.516, 13.865], [7.51, 1.944, 16.112], [3.584, 2.863, 17.53]]}, "run_times": ["melt and quench of 2 cells with the learned potential PET-MAD, 64 runs (168 atoms): 2,144 to 7,727 s each on 4 vCPUs (AMD EPYC, Intel Xeon).", "r²SCAN relaxation, 127 runs (168 atoms): 392 to 2,006 s each on 16 vCPUs (AMD EPYC, Intel Xeon).", "HSE06 single point, 4 runs (168 atoms): 931 to 1,715 s each on 16 vCPUs (AMD EPYC, Intel Xeon)."]}